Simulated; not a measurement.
{"formula": "BaSr2Zn2", "space_group": "C2/c", "property": "electric field gradients and quadrupole couplings", "method": {"name": "r²SCAN", "program": "dft", "known_error": "In our tests on 74 crystals, 83 quadrupole couplings of various elements lay typically 10% from the measured ones, and within 25% four times in five, though small ones can be far off."}, "notes": ["The gradients are for atoms at rest. Vzz is the tensor's principal value of largest size. A coupling is the size of eQVzz/h, for the isotope's tabulated quadrupole moment Q (Stone, IAEA, INDC(NDS)-0833, 2021)."], "caution": "Some of these results are doubtful; see the notes after them.", "structure": {"cell": {"a": 15.257, "b": 6.88, "c": 8.56, "beta": 119.47}, "sites": [["Ba", "4e", 0, 0.0994, 0.25], ["Sr", "8f", 0.2044, 0.4623, 0.8137], ["Zn", "8f", 0.0327, 0.3821, 0.922]], "relaxed_in": "r²SCAN", "starting_structure": "a calculated one from the Alexandria database"}, "values": {"sites": {"Ba": {"Vzz_1e21_V_per_m2": -10.3, "asymmetry": 0.67, "isotope": "137Ba", "quadrupole_coupling_size_MHz": 58.6, "highest_NQR_line_MHz": 31.4}, "Sr": {"Vzz_1e21_V_per_m2": 2.72, "asymmetry": 0.7, "isotope": "87Sr", "quadrupole_coupling_size_MHz": 20.1, "highest_NQR_line_MHz": 3.21}, "Zn": {"Vzz_1e21_V_per_m2": 4.5, "asymmetry": 0.45, "Vzz_axis": "at 86° to its shortest bond (to Zn)", "isotope": "67Zn", "quadrupole_coupling_size_MHz": 13.3, "highest_NQR_line_MHz": 3.84}}}, "ground_state": {"method": "r²SCAN", "program": "dft", "energy_above_hull_meV_per_atom": 50, "magnetic_order": "none"}, "notes_on_the_results": {"notes": ["At Ba and Sr, a coarser mesh of k-points may change the gradient by up to a quarter, or by 0.04 × 10²¹ V/m² where it is small.", "The remaining notes are on the crystal's structure and ground state.", "Another structure of this formula, one from Alexandria in space group P4/mbm, lies 18 meV per atom below the crystal."]}, "run_times": {"this_property": ["r²SCAN single point with electric field gradients, 2 runs (10 atoms): 23 s (560 k-points) and 26 s (1,152 k-points) on 16 vCPUs (AMD EPYC)."]}}